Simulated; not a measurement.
{"film": "amorphous Al₂O₃", "guest": "Co", "method": "Plane-wave PAW DFT in our DFT code, at Γ, in fixed periodic cells with one added atom of the guest. Many starts were proposed by a learned potential, and r²SCAN found every structure here, with a cutoff of 330 eV, coarse grids and a held total spin. Energies are single points at those structures, with a free spin and the program's search for lower electronic states, in r²SCAN, r²SCAN+rVV10 and PBEsol at 570 eV, and in HSE06 and DD-PBE0 at 510 eV. (The cutoffs are smooth, and the program's warnings quote their upper ends, 10% higher.) Another method may prefer another site, spin or path than r²SCAN's. DD-PBE0 is PBE0 with 1/ε∞ of exact exchange, here 0.36. A full shell with a wide gap was tested for a magnetic state only in r²SCAN. There is no spin–orbit coupling, and no thermal or zero-point term. A cell's highest filled and lowest empty Kohn–Sham levels are given where they lie at the guest, shifted for its images, which can put them outside the gap.", "cells": "The film is modelled by 6 periodic cells, with no surface, which were chosen from 8 for a low energy and a wide gap. First the learned potential PET-MAD-S 1.6 quenched them from the melt at a median rate of about 60 K/ps, with springs to keep hot anions from pairing. r²SCAN, in an earlier build of our DFT code, then aged each by keeping whichever of over 100 local disturbances lowered it, and r²SCAN+rVV10 relaxed it to zero stress. This record uses 4 of them.", "check_against_measurements": "We found no measured energy of solution or charge level to check these against. Ten ions' bonds in silica, two silicate glasses and As₂Se₃ were a mean of 3.7% from those in X-ray absorption, and mostly too long, which missed our mark of 3%. The measured ions have compensating charges nearby, which these lack, and six are in a glass of another composition.", "known_errors": "Cells scatter by a median 0.14 eV, and in 10 trials another seed's first search moved the stablest energy by a mean of 0.15 eV (each about 6% of a typical one), and at worst by 0.65 eV. In cells four times as large, 9 energies at charge +1 moved by a mean of 0.02 eV (about 1%), 16 at +2 by 0.10 eV (2%), and 10 at higher charges by 0.25 eV (5%), and at worst by 0.53 eV. About a tenth of charged sites have a potential that is centred away from the guest, and can be further off. VASP's r²SCAN, at the same structures, differed from 21 energies of solution by a mean of 0.04 eV (1.5%). A search twice as hard found a site over 0.1 eV lower for 16 of 81 charges, and ended that much higher for 3. Real films have rarer and deeper sites, and other defects, than a few small cells do, and their density may differ.", "film_alone": {"atoms_in_a_cell": {"Al": 44, "O": 66}, "density_g_per_cm3": 3.18, "r²SCAN_permittivity_at_Γ_as_a_median_of_three_cells": {"static": 7.99, "optical": 2.79}, "gap_at_Γ_eV": {"r²SCAN": 4.46, "r²SCAN+rVV10": 4.38, "PBEsol": 3.7, "HSE06": 5.53, "DD-PBE0": 7.41}}, "definitions": "An energy of solution is that of moving one atom from its own crystal (ferromagnetic hcp Co, relaxed in each semilocal method on a dense mesh), or from the vacuum, to the lowest site found in a cell. Any electrons go to or from the middle of that method's gap. A real contact sets another Fermi level, and each eV higher adds the charge × 1 eV, so a negative energy needn't mean that the metal dissolves. A charge is the whole cell's, and needn't be the guest's oxidation state. Its images are corrected by Kumagai and Oba's scheme. Charges from −1 to +3 were tried. A learned potential relaxed over 100 starts in a cell, in its voids and its bonds, and at each charge r²SCAN relaxed the lowest few and some others. In cell 1 r²SCAN also started from low sites found there for Al, Pb and Zr. In cell 2 r²SCAN also started from low sites found there for Fe and Mn. In cell 3 r²SCAN also started from low sites found there for Mo, Rh and Nb. In cell 4 r²SCAN also started from low sites found there for Zr, Ni, W and Fe. The guest replaces no atom, so a slow reaction with the film could end lower. A charge has values only if r²SCAN leaves no loose electron, hole or spin in the film in at least half of the cells, though the film's own bonds may take up or give a pair of electrons. A level under 0 or over the gap lies in a band. Two of the film's atoms count as bonded up to 0.33 Å over their covalent radii's sum, unless both are Si, Ge, B or P and they share two or more N, O or C neighbours. A bond is listed as broken or made only if their distance also changes by over 0.5 Å, and a metal's contacts with metals, Si or Ge aren't listed.", "stablest_charge_at_mid-gap": {"r²SCAN": "+2", "r²SCAN+rVV10": "+2", "PBEsol": "+2", "HSE06": "+2", "DD-PBE0": "+2"}, "its_mean_energy_of_solution_eV": {"from_its_crystal": {"r²SCAN": 0.69, "r²SCAN+rVV10": 0.56, "PBEsol": 1.56}, "from_the_free_atom": {"r²SCAN": -3.94, "r²SCAN+rVV10": -4.33, "PBEsol": -4.26, "HSE06": -4.22, "DD-PBE0": -4.72}}, "references'_moments_μB": {"the_free_atom": 3.0, "an_atom_of_its_crystal": {"r²SCAN": 1.8, "r²SCAN+rVV10": 1.7, "PBEsol": 1.6}}, "mean_charge_levels_over_the_valence_edge_eV": {"r²SCAN": {"+3/+2": 0.39, "+2/+1": 2.72, "+1/−1": 3.79}, "r²SCAN+rVV10": {"+3/+2": 0.4, "+2/+1": 2.73, "+1/−1": 3.75}, "PBEsol": {"+3/+2": 0.42, "+2/+1": 2.31, "+1/−1": 3.27}, "HSE06": {"+3/+2": 0.75, "+2/+1": 3.84, "+1/−1": 4.76}, "DD-PBE0": {"+3/+2": 1.58, "+2/+1": 5.15, "+1/−1": 6.02}}, "methods_agree_on": {"the_stablest_charge": true, "the_sign_from_its_crystal": true, "the_sign_from_the_free_atom": true}, "by_charge": {"−1": {"mean_from_its_crystal_eV": {"r²SCAN": 4.3, "r²SCAN+rVV10": 4.23, "PBEsol": 4.86}, "mean_from_the_free_atom_eV": {"r²SCAN": -0.33, "r²SCAN+rVV10": -0.66, "PBEsol": -0.96, "HSE06": 0.85, "DD-PBE0": 1.37}, "r²SCAN_lowest_sites": {"cell 1": {"from_its_crystal_eV": 4.58, "charge_correction_in_that_eV": 0.14, "film's_bonds_changed": {"broken": {"Al–O": 1}, "made": {"Al–O": 1}}, "neighbours_Å": "O 2.05, O 2.33, O 2.44, Al 2.45, Al 2.47, Al 2.72", "guest's_Bader_charge_e": -0.5, "cell's_moment_μB": 2.0, "guest's_Hirshfeld_moment_μB": 1.93, "highest_filled_level": {"over_the_film's_valence_edge_eV": 2.72, "share_on_the_guest": 0.84}, "lowest_empty_level": {"over_the_film's_valence_edge_eV": 4.93, "share_on_the_guest": 0.45}, "atoms_within_3.6_Å_of_the_guest_xyz": "O -0.01 -0.70 1.93; O -0.87 -1.55 -1.51; O -2.42 0.28 0.06; Al -0.30 -0.05 -2.44; Al 0.91 2.19 -0.70; Al -1.81 1.98 -0.49; O -1.61 1.26 -2.19; Al -0.08 -2.60 1.54; O -1.88 -2.06 1.30; Al 1.05 0.53 2.88; Al -2.70 -1.33 -0.88; Al -1.85 -0.76 2.45; O 0.23 2.06 2.44; O 2.06 2.43 0.64; O -0.44 3.27 -0.44; O 2.66 0.11 2.08; O 1.36 -0.45 -3.23; O 1.75 -2.74 -1.54"}, "cell 2": {"from_its_crystal_eV": 3.68, "charge_correction_in_that_eV": 0.19, "film's_bonds_changed": {"broken": {"Al–O": 12}, "made": {"Al–O": 9}}, "neighbours_Å": "O 2.06, O 2.25, O 2.28, Al 2.35, O 2.39", "guest's_Bader_charge_e": -0.27, "cell's_moment_μB": 2.0, "guest's_Hirshfeld_moment_μB": 1.89, "highest_filled_level": {"over_the_film's_valence_edge_eV": 3.67, "share_on_the_guest": 0.89}, "atoms_within_3.6_Å_of_the_guest_xyz": "O -0.16 -1.62 1.25; O -1.71 0.31 1.42; O 1.20 1.00 1.66; Al -0.21 -0.65 -2.24; O 2.25 -0.74 -0.33; Al -1.89 -1.56 1.04; Al -2.88 0.88 0.20; Al 2.56 -0.46 1.56; O 2.17 2.14 -0.70; Al 1.91 -2.30 -1.14; Al 1.77 2.68 0.97; O -3.28 -0.88 -0.10; Al 0.97 -2.86 1.58; Al 3.22 0.68 -0.93; O 1.03 -2.01 -2.61; Al 0.37 1.36 3.20"}, "cell 3": {"from_its_crystal_eV": 4.49, "charge_correction_in_that_eV": 0.18, "film's_bonds_changed": {"broken": {"Al–O": 5}, "made": {"Al–O": 6}}, "neighbours_Å": "O 2.01, O 2.10, O 2.22, Al 2.31, Al 2.37", "guest's_Bader_charge_e": -0.43, "cell's_moment_μB": 2.0, "guest's_Hirshfeld_moment_μB": 1.82, "highest_filled_level": {"over_the_film's_valence_edge_eV": 3.06, "share_on_the_guest": 0.88}}, "cell 4": {"from_its_crystal_eV": 4.45, "charge_correction_in_that_eV": 0.22, "film's_bonds_changed": {"broken": {"Al–O": 1}, "made": {"Al–O": 2}}, "neighbours_Å": "O 2.10, O 2.19, Al 2.43, Al 2.43", "guest's_Bader_charge_e": -0.53, "cell's_moment_μB": 2.0, "guest's_Hirshfeld_moment_μB": 1.85, "highest_filled_level": {"over_the_film's_valence_edge_eV": 2.68, "share_on_the_guest": 0.89}, "atoms_within_3.6_Å_of_the_guest_xyz": "O -1.61 -0.50 -1.25; O 2.00 -0.04 -0.89; Al -1.17 1.39 -1.61; Al -0.27 2.22 0.96; O 2.13 0.20 1.70; O 1.53 -2.29 0.37; Al 2.47 1.25 0.33; Al 1.37 0.28 -2.57; O 0.00 1.49 2.57; O 0.77 -1.55 -2.43; O 1.46 2.71 0.65; Al 2.30 -1.89 -1.24; O -0.12 1.05 -3.06; O -1.03 -2.99 -0.69; Al -1.18 -1.97 -2.32; Al 2.23 -1.54 1.85; Al -3.25 -0.50 -0.52; O -0.49 3.06 -1.77; Al 0.25 -3.54 0.38; Al 1.22 0.47 3.35"}}}, "0": {"mean_from_its_crystal_eV": {"r²SCAN": 2.94, "r²SCAN+rVV10": 2.85, "PBEsol": 3.5}, "mean_from_the_free_atom_eV": {"r²SCAN": -1.69, "r²SCAN+rVV10": -2.04, "PBEsol": -2.32, "HSE06": -0.92, "DD-PBE0": -0.73}, "r²SCAN_lowest_sites": {"cell 1": {"from_its_crystal_eV": 3.18, "film's_bonds_changed": {"broken": {"Al–O": 1}}, "neighbours_Å": "O 1.93, O 1.99, O 2.21, Al 2.25, O 2.42", "guest's_Bader_charge_e": 0.07, "cell's_moment_μB": 1.0, "guest's_Hirshfeld_moment_μB": 1.19, "highest_filled_level": {"over_the_film's_valence_edge_eV": 3.63, "share_on_the_guest": 0.85}, "atoms_within_3.6_Å_of_the_guest_xyz": "O -1.73 0.43 0.73; O 1.82 -0.52 -0.62; O 1.09 1.91 0.20; Al 0.09 -0.40 2.21; O -0.47 -2.28 -0.65; Al 2.49 0.84 0.29; Al 1.36 -2.22 -0.70; O -1.19 2.27 -1.22; Al 0.61 2.52 -1.37; O 0.60 1.30 -2.64; Al -2.06 2.14 0.59; O -2.11 -0.16 -2.17; Al -1.77 -1.96 -1.78; O -0.81 -2.09 2.29; O 0.70 1.48 2.82; Al -3.22 -0.42 0.46; Al -0.57 -3.18 0.90; Al -1.18 1.19 -2.93; O 1.36 -2.96 0.90; O 1.74 -0.94 2.79; Al 0.74 2.98 1.72"}, "cell 2": {"from_its_crystal_eV": 2.27, "film's_bonds_changed": {"broken": {"Al–O": 12}, "made": {"Al–O": 9}}, "neighbours_Å": "O 1.92, O 2.19, O 2.23, O 2.32, Al 2.49", "guest's_Bader_charge_e": 0.22, "cell's_moment_μB": 3.0, "guest's_Hirshfeld_moment_μB": 2.51, "highest_filled_level": {"over_the_film's_valence_edge_eV": 2.29, "share_on_the_guest": 0.37}, "lowest_empty_level": {"over_the_film's_valence_edge_eV": 3.75, "share_on_the_guest": 0.64}, "atoms_within_3.6_Å_of_the_guest_xyz": "O -0.32 -1.68 0.87; O 1.11 0.98 1.61; O -1.77 0.27 1.32; O 2.15 -0.72 -0.46; Al -0.19 -0.58 -2.41; Al -2.07 -1.62 1.01; Al 2.53 -0.45 1.47; O 2.05 2.13 -0.75; Al -2.98 0.87 0.13; Al 1.87 -2.31 -1.21; Al 0.86 -2.83 1.44; Al 1.68 2.69 0.93; Al 3.10 0.71 -1.10; O 0.93 -1.99 -2.64; O -3.31 -0.90 -0.20; Al 0.32 1.33 3.20"}, "cell 3": {"from_its_crystal_eV": 3.17, "film's_bonds_changed": {"broken": {"Al–O": 3}, "made": {"Al–O": 5}}, "neighbours_Å": "O 1.93, O 1.98, O 2.15, Al 2.37, Al 2.62", "guest's_Bader_charge_e": 0.04, "cell's_moment_μB": 1.0, "guest's_Hirshfeld_moment_μB": 1.27, "highest_filled_level": {"over_the_film's_valence_edge_eV": 2.96, "share_on_the_guest": 0.87}, "atoms_within_3.6_Å_of_the_guest_xyz": "O 0.56 -1.66 -0.82; O -0.31 1.56 1.19; O 0.61 1.47 -1.45; Al -1.95 -1.05 0.86; Al -2.00 1.05 -1.32; Al 0.35 2.62 -0.20; Al 2.14 -1.18 -1.38; Al 1.24 1.49 2.05; O 2.79 -0.50 0.13; O -0.84 -1.16 2.57; O 1.61 -0.13 2.50; O -2.92 -0.33 -0.57; O 2.04 2.15 0.66; O -1.60 2.69 -0.60; Al -0.08 -3.22 -0.37; O -1.77 -2.73 0.24; O -1.26 0.72 -2.95; Al 2.62 -1.34 1.69; Al -1.64 2.36 2.09"}, "cell 4": {"film's_bonds_changed": {"broken": {"Al–O": 15}, "made": {"Al–O": 12}}, "neighbours_Å": "O 1.93, O 2.01, O 2.03, O 2.18", "guest's_Bader_charge_e": 1.31, "cell's_moment_μB": 3.0, "guest's_Hirshfeld_moment_μB": 2.62, "highest_filled_level": {"over_the_film's_valence_edge_eV": 1.22, "share_on_the_guest": 0.62}, "lowest_empty_level": {"over_the_film's_valence_edge_eV": 3.47, "share_on_the_guest": 0.85}, "atoms_within_3.6_Å_of_the_guest_xyz": "O 0.17 -0.12 -1.92; O 0.09 -1.90 0.64; O -0.56 0.36 1.91; O 0.31 2.15 0.16; O 2.25 -0.94 -0.77; Al -0.57 2.10 1.68; O 2.00 -0.62 1.88; Al 1.89 -2.03 0.76; Al -0.97 1.00 -2.66; Al 0.50 -0.59 2.96; Al 1.27 -1.50 -2.35; Al 3.22 0.55 -0.83; Al -0.83 -2.88 1.81; O -3.41 -0.78 -0.32"}}}, "+1": {"mean_from_its_crystal_eV": {"r²SCAN": 1.18, "r²SCAN+rVV10": 1.1, "PBEsol": 2.02}, "mean_from_the_free_atom_eV": {"r²SCAN": -3.45, "r²SCAN+rVV10": -3.79, "PBEsol": -3.8, "HSE06": -3.14, "DD-PBE0": -3.27}, "r²SCAN_lowest_sites": {"cell 1": {"from_its_crystal_eV": 1.6, "charge_correction_in_that_eV": 0.19, "film's_bonds_changed": {"broken": {"Al–O": 4}, "made": {"Al–O": 2}}, "neighbours_Å": "O 1.87, O 1.95, O 2.15", "guest's_Bader_charge_e": 0.75, "cell's_moment_μB": 2.0, "guest's_Hirshfeld_moment_μB": 1.91, "highest_filled_level": {"over_the_film's_valence_edge_eV": 2.67, "share_on_the_guest": 0.81}, "atoms_within_3.6_Å_of_the_guest_xyz": "O 1.27 -1.00 0.94; O -1.66 0.80 -0.63; O 0.67 1.69 -1.14; Al -2.43 0.93 0.91; Al -0.95 1.83 -1.83; O 2.20 -0.42 -1.70; O -1.71 0.05 2.28; Al 2.80 -0.97 -0.03; Al 0.62 -2.37 1.78; O -2.26 -2.34 0.01; Al 1.13 3.09 -0.15; O 3.22 0.82 0.16; Al -2.52 -1.49 1.62; Al 2.50 1.37 -1.81; O 0.70 -2.92 -1.85; Al 1.67 -1.74 -2.65; O -1.13 -2.68 2.11; O 1.76 2.80 1.42"}, "cell 2": {"charge_correction_in_that_eV": 0.16, "film's_bonds_changed": {"broken": {"Al–O": 8}, "made": {"Al–O": 5}}, "neighbours_Å": "O 1.98, O 2.13, O 2.21, O 2.21, O 2.27", "guest's_Bader_charge_e": 0.74, "cell's_moment_μB": 2.0, "guest's_Hirshfeld_moment_μB": 1.87, "highest_filled_level": {"over_the_film's_valence_edge_eV": 2.94, "share_on_the_guest": 0.87}}, "cell 3": {"from_its_crystal_eV": 1.05, "charge_correction_in_that_eV": 0.08, "film's_bonds_changed": {"broken": {"Al–O": 8}, "made": {"Al–O": 11}}, "neighbours_Å": "O 2.10, O 2.10, O 2.12, O 2.22, O 2.50", "guest's_Bader_charge_e": 0.79, "cell's_moment_μB": 2.0, "guest's_Hirshfeld_moment_μB": 1.91, "highest_filled_level": {"over_the_film's_valence_edge_eV": 3.51, "share_on_the_guest": 0.85}, "atoms_within_3.6_Å_of_the_guest_xyz": "O 1.46 -0.27 1.48; O -0.24 1.79 -1.08; O -1.48 -0.82 -1.28; O 1.21 -0.99 -1.58; O -1.26 1.31 1.72; Al -0.75 2.65 0.48; Al -0.38 -1.11 -2.60; Al 1.03 -1.91 1.91; O -0.79 -1.44 2.44; O 0.29 -2.90 0.61; Al 1.57 2.41 -1.07; Al 3.04 0.21 0.88; Al -2.91 -1.24 -0.47; Al -0.89 0.19 3.07; O 1.09 2.97 0.53; Al 0.92 -2.93 -1.07; O 3.00 1.34 -0.45; O -0.49 0.51 -3.45; Al -3.04 1.39 1.20"}, "cell 4": {"from_its_crystal_eV": 1.02, "charge_correction_in_that_eV": 0.06, "film's_bonds_changed": {"broken": {"Al–O": 15}, "made": {"Al–O": 18}}, "neighbours_Å": "O 1.92, O 1.95, O 2.25", "guest's_Bader_charge_e": 0.78, "cell's_moment_μB": 2.0, "guest's_Hirshfeld_moment_μB": 1.97, "highest_filled_level": {"over_the_film's_valence_edge_eV": 3.0, "share_on_the_guest": 0.82}, "atoms_within_3.6_Å_of_the_guest_xyz": "O -1.69 0.76 -0.49; O 1.83 -0.66 0.14; O -0.98 -1.53 -1.33; O 0.98 -0.06 -2.43; Al -2.50 -0.50 -1.45; Al 2.26 -1.09 -1.52; Al -0.42 -0.99 -3.04; Al 2.99 0.00 1.24; O -0.44 2.05 2.50; O 2.34 1.56 1.79; Al -2.30 2.36 -0.78; Al -0.33 -3.20 -1.40; Al 1.98 1.36 -2.56; Al 1.08 1.61 2.96; O 1.35 -2.68 -1.90"}}}, "+2": {"mean_from_its_crystal_eV": {"r²SCAN": 0.69, "r²SCAN+rVV10": 0.56, "PBEsol": 1.56}, "mean_from_the_free_atom_eV": {"r²SCAN": -3.94, "r²SCAN+rVV10": -4.33, "PBEsol": -4.26, "HSE06": -4.22, "DD-PBE0": -4.72}, "r²SCAN_lowest_sites": {"cell 1": {"from_its_crystal_eV": 1.42, "charge_correction_in_that_eV": 0.79, "film's_bonds_changed": {"broken": {"Al–O": 4}, "made": {"Al–O": 2}}, "neighbours_Å": "O 1.86, O 1.96, O 2.04, O 2.33", "guest's_Bader_charge_e": 1.32, "cell's_moment_μB": 3.0, "guest's_Hirshfeld_moment_μB": 2.64, "highest_filled_level": {"over_the_film's_valence_edge_eV": -0.09, "share_on_the_guest": 0.85}, "lowest_empty_level": {"over_the_film's_valence_edge_eV": 2.06, "share_on_the_guest": 0.85}, "atoms_within_3.6_Å_of_the_guest_xyz": "O 1.23 -1.23 0.68; O -1.65 0.54 -0.90; O 0.65 1.43 -1.31; O -1.52 -0.18 1.76; Al -2.55 0.72 0.56; Al -0.94 1.59 -2.12; O 2.09 -0.66 -1.94; Al 2.77 -1.23 -0.31; Al 0.62 -2.66 1.50; Al 1.14 2.93 -0.45; O 1.71 2.49 1.13; O 3.20 0.58 -0.14; Al -2.50 -1.73 1.28; O -2.19 -2.51 -0.35; Al 2.49 1.11 -2.08; O -0.50 3.53 -0.09"}, "cell 2": {"charge_correction_in_that_eV": 0.73, "film's_bonds_changed": {"broken": {"Al–O": 7}, "made": {"Al–O": 9}}, "neighbours_Å": "O 1.97, O 1.99, O 2.00, O 2.12", "guest's_Bader_charge_e": 1.36, "cell's_moment_μB": 3.0, "guest's_Hirshfeld_moment_μB": 2.66, "highest_filled_level": {"over_the_film's_valence_edge_eV": 0.24, "share_on_the_guest": 0.85}, "lowest_empty_level": {"over_the_film's_valence_edge_eV": 2.66, "share_on_the_guest": 0.87}, "atoms_within_3.6_Å_of_the_guest_xyz": "O 0.21 -0.73 1.81; O 1.08 -1.38 -0.95; O 0.37 1.95 -0.32; O -1.88 0.42 -0.88; O 0.42 0.52 -2.64; Al -1.36 0.33 -2.68; Al 1.62 -0.74 -2.50; O -2.50 -0.72 1.72; Al 2.02 2.37 0.19; Al 0.50 2.30 -2.12; Al 0.66 -3.04 -0.63; O -0.82 -3.07 0.34; Al -3.20 -0.47 0.01; O 1.74 2.08 1.95; Al 0.84 1.01 3.09; Al -2.12 2.43 -0.94; Al -1.27 -1.04 3.01; O 3.29 1.08 -0.05; Al 1.42 -1.73 2.69; O -1.22 2.19 -2.55"}, "cell 3": {"from_its_crystal_eV": 0.26, "charge_correction_in_that_eV": 0.63, "film's_bonds_changed": {"broken": {"Al–O": 8}, "made": {"Al–O": 11}}, "neighbours_Å": "O 1.96, O 1.98, O 2.03, O 2.18, O 2.40", "guest's_Bader_charge_e": 1.33, "cell's_moment_μB": 3.0, "guest's_Hirshfeld_moment_μB": 2.63, "highest_filled_level": {"over_the_film's_valence_edge_eV": 0.42, "share_on_the_guest": 0.87}, "lowest_empty_level": {"over_the_film's_valence_edge_eV": 2.47, "share_on_the_guest": 0.86}, "atoms_within_3.6_Å_of_the_guest_xyz": "O -1.31 -0.89 -1.15; O -0.13 1.71 -0.98; O 1.49 -0.27 1.35; O 1.27 -0.93 -1.51; O -1.15 1.27 1.68; Al -0.27 -1.13 -2.60; Al -0.67 2.71 0.52; O -0.71 -1.39 2.38; Al 1.12 -1.90 1.92; O 0.38 -2.88 0.63; Al -2.84 -1.26 -0.45; Al 1.67 2.47 -1.05; Al -0.83 0.21 3.10; Al 3.13 0.22 0.88; O 1.17 3.01 0.55; Al 1.00 -2.95 -1.04; O 3.06 1.37 -0.44; O -0.44 0.52 -3.40; Al -2.97 1.41 1.21; O -3.52 0.03 0.40"}, "cell 4": {"from_its_crystal_eV": 0.54, "charge_correction_in_that_eV": 0.59, "film's_bonds_changed": {"broken": {"Al–O": 15}, "made": {"Al–O": 18}}, "neighbours_Å": "O 1.88, O 1.94, O 2.08, O 2.17", "guest's_Bader_charge_e": 1.34, "cell's_moment_μB": 3.0, "guest's_Hirshfeld_moment_μB": 2.67, "highest_filled_level": {"over_the_film's_valence_edge_eV": 0.19, "share_on_the_guest": 0.82}, "lowest_empty_level": {"over_the_film's_valence_edge_eV": 2.14, "share_on_the_guest": 0.85}, "atoms_within_3.6_Å_of_the_guest_xyz": "O -1.68 0.79 -0.32; O 1.80 -0.64 0.38; O -0.95 -1.52 -1.04; O 0.86 0.07 -2.00; Al 2.31 -1.08 -1.27; Al -2.54 -0.50 -1.24; Al -0.41 -0.99 -2.78; O -0.46 1.95 2.62; Al 3.00 -0.01 1.49; Al 1.95 1.41 -2.35; Al -2.31 2.43 -0.55; O 1.37 -2.60 -1.73; O 2.34 1.55 2.02; Al -0.30 -3.25 -1.22; O -1.88 0.04 -2.94; O -0.90 3.46 -0.33"}}}, "+3": {"mean_from_its_crystal_eV": {"r²SCAN": 2.53, "r²SCAN+rVV10": 2.36, "PBEsol": 2.99}, "mean_from_the_free_atom_eV": {"r²SCAN": -2.1, "r²SCAN+rVV10": -2.53, "PBEsol": -2.83, "HSE06": -2.2, "DD-PBE0": -2.6}, "r²SCAN_lowest_sites": {"cell 1": {"from_its_crystal_eV": 2.63, "charge_correction_in_that_eV": 1.4, "film's_bonds_changed": {"broken": {"Al–O": 10}, "made": {"Al–O": 5}}, "neighbours_Å": "O 1.70, O 1.82, O 1.95, O 2.04", "guest's_Bader_charge_e": 1.58, "cell's_moment_μB": 4.0, "guest's_Hirshfeld_moment_μB": 2.94, "lowest_empty_level": {"over_the_film's_valence_edge_eV": 0.6, "share_on_the_guest": 0.68}, "atoms_within_3.6_Å_of_the_guest_xyz": "O -1.38 -0.37 -0.93; O 0.98 -0.78 1.31; O 0.17 1.83 -0.63; O 1.64 -0.25 -1.19; Al 2.59 -0.82 0.41; Al -1.48 1.99 -1.38; Al 2.19 1.53 -1.41; O 2.83 1.05 0.50; Al 1.30 -1.54 -2.33; Al 0.42 -2.24 2.09; O -2.59 1.85 -0.11; O 0.35 -2.76 -1.57; O -2.01 0.36 2.60; Al -2.86 -1.34 -1.15; Al 0.76 3.28 0.23; O -2.76 -2.17 0.42; Al -2.93 1.40 1.47; O -1.35 -2.34 2.33; O -1.60 1.20 -2.99"}, "cell 2": {"from_its_crystal_eV": 2.66, "charge_correction_in_that_eV": 1.73, "film's_bonds_changed": {"broken": {"Al–O": 7}, "made": {"Al–O": 6}}, "neighbours_Å": "O 1.76, O 1.90, O 1.96, O 2.11, O 2.17", "guest's_Bader_charge_e": 1.67, "cell's_moment_μB": 4.0, "guest's_Hirshfeld_moment_μB": 3.01, "lowest_empty_level": {"over_the_film's_valence_edge_eV": 0.27, "share_on_the_guest": 0.74}, "atoms_within_3.6_Å_of_the_guest_xyz": "O 0.08 1.74 0.28; O 0.65 -1.35 -1.16; O -0.52 -1.28 1.38; O 1.80 -0.59 0.94; O -1.97 -0.71 -0.58; Al -1.48 -2.25 0.10; O -0.66 0.19 -2.83; Al 1.03 -1.46 2.35; Al 2.13 -2.04 -0.39; Al 1.59 2.54 -0.34; O 1.15 2.07 -2.10; Al -2.13 -0.53 -2.31; O 2.88 1.33 -0.60; Al 0.53 -1.19 -3.04; Al -0.74 3.08 1.31"}, "cell 3": {"from_its_crystal_eV": 1.86, "charge_correction_in_that_eV": 1.3, "film's_bonds_changed": {"broken": {"Al–O": 17}, "made": {"Al–O": 18}}, "neighbours_Å": "O 1.86, O 1.87, O 1.90, O 1.93, O 2.02", "guest's_Bader_charge_e": 1.53, "cell's_moment_μB": 2.0, "guest's_Hirshfeld_moment_μB": 1.8, "highest_filled_level": {"over_the_film's_valence_edge_eV": -0.85, "share_on_the_guest": 0.69}, "lowest_empty_level": {"over_the_film's_valence_edge_eV": 0.83, "share_on_the_guest": 0.83}, "atoms_within_3.6_Å_of_the_guest_xyz": "O -1.32 -0.41 -1.25; O 0.20 -1.80 0.47; O 1.31 0.22 1.36; O -0.16 1.84 -0.55; O 1.20 -0.50 -1.54; Al 1.09 -1.50 2.11; O -1.43 1.56 1.88; Al 0.86 -2.49 -1.05; Al -0.22 -0.67 -2.76; Al -2.86 -0.73 -0.49; O -0.76 -1.16 2.72; Al 2.95 0.61 0.79; Al -0.16 2.86 1.54; Al 1.41 2.82 -0.96; O 2.81 1.54 -0.77; Al -0.92 2.44 -2.10; Al 2.47 0.41 -2.37; O -0.48 1.18 -3.29; Al -1.08 0.47 3.33; O 1.43 3.15 0.78; O -0.01 -2.48 -2.57; O -2.87 -2.09 0.59"}, "cell 4": {"from_its_crystal_eV": 2.95, "charge_correction_in_that_eV": 1.58, "film's_bonds_changed": {"broken": {"Al–O": 15}, "made": {"Al–O": 19}}, "neighbours_Å": "O 1.78, O 1.88, O 1.97, O 2.04", "guest's_Bader_charge_e": 1.63, "cell's_moment_μB": 4.0, "guest's_Hirshfeld_moment_μB": 3.01, "lowest_empty_level": {"over_the_film's_valence_edge_eV": -0.46, "share_on_the_guest": 0.7}, "atoms_within_3.6_Å_of_the_guest_xyz": "O -1.55 0.84 -0.23; O 1.73 -0.56 0.47; O -0.90 -1.51 -0.90; O 0.83 0.12 -1.85; Al -2.53 -0.51 -1.16; Al 2.38 -1.10 -1.15; Al -0.37 -1.01 -2.69; Al 1.98 1.44 -2.24; O -1.83 0.03 -2.80; O -0.39 1.92 2.72; O 1.43 -2.57 -1.63; Al 3.01 0.00 1.60; Al -0.22 -3.30 -1.13; Al -2.33 2.60 -0.43; O 2.42 1.57 2.15; O -0.83 3.49 -0.19"}}}}, "doubts": ["Some of these results are doubtful; see the notes after them."], "notes_on_the_results": {"doubts": ["At charge −1 in cell 3, the film ends 0.28 eV lower in r²SCAN once the guest is taken out again, and that gain isn't counted.", "At charge −1, the cells' sites rank quite differently in PBEsol than in r²SCAN, so the mean there is probably too high, and its levels unsure.", "At charge 0 in cell 3, the film ends 0.28 eV lower in r²SCAN once the guest is taken out again, and that gain isn't counted.", "At charge 0, the cells' sites rank quite differently in PBEsol and DD-PBE0 than in r²SCAN, so the mean there is probably too high, and its levels unsure.", "At charge +1 in cell 3, the film ends 0.17 eV lower in r²SCAN once the guest is taken out again, and that gain isn't counted.", "At charge +1, the cells' sites rank quite differently in DD-PBE0 than in r²SCAN, so the mean there is probably too high, and its levels unsure.", "At charge +2 in cell 3, the film ends 0.17 eV lower in r²SCAN once the guest is taken out again, and that gain isn't counted.", "At charge +2, the cells' sites rank quite differently in DD-PBE0 than in r²SCAN, so the mean there is probably too high, and its levels unsure.", "At charge +3 in cell 2, the charge may only just stay at the guest, as it didn't in the search's first look, which can have been at another site.", "At charge +3, the cells' sites rank quite differently in PBEsol and DD-PBE0 than in r²SCAN, so the mean there is probably too high, and its levels unsure."]}, "run_times": ["the guest's starting places, by geometry alone, 4 runs: 5 s each on 4 vCPUs (AMD EPYC).", "relaxations with a learned potential, and not DFT, 40 runs (111 atoms): 6 to 21 s each on one shared H100.", "relaxations at each charge, in r²SCAN at the searches' cutoff, in our DFT code, 4 runs (111 atoms): 220 to 316 s each on one H200.", "relaxations at each charge, in r²SCAN at the searches' cutoff, in our DFT code, 24 runs (111 atoms): 327 to 2,011 s each on 4 vCPUs (AMD EPYC, AMD EPYC 9755, Intel Xeon).", "relaxations of the film with the guest taken out, in r²SCAN at the searches' cutoff, in our DFT code, 17 runs (110 atoms): 64 to 549 s each on 4 vCPUs (AMD EPYC 9755).", "single points in r²SCAN, with the search for lower states, in our DFT code, 17 runs (110 atoms): 30 to 208 s each on 8 vCPUs (AMD EPYC 9755).", "single points in r²SCAN, then r²SCAN+rVV10, then PBEsol, with the search for lower states, in our DFT code, 24 runs (110 to 111 atoms): 32 to 555 s each on 8 vCPUs (AMD EPYC, AMD EPYC 9755, Intel Xeon).", "single points in HSE06, then DD-PBE0, with the search for lower states, in our DFT code, 10 runs (110 to 111 atoms): 12 to 37 s each on one H200.", "single points in HSE06, then DD-PBE0, with the search for lower states, in our DFT code, 14 runs (111 atoms): 28 to 78 s each on one H100.", "the free atom in r²SCAN, in our DFT code (1 atoms): 367 s on 8 vCPUs (AMD EPYC).", "the free atom in r²SCAN+rVV10, in our DFT code (1 atoms): 169 s on 8 vCPUs (AMD EPYC).", "the free atom in PBEsol, in our DFT code (1 atoms): 37 s on 8 vCPUs (AMD EPYC).", "the free atom in HSE06, in our DFT code (1 atoms): 197 s on 8 vCPUs (AMD EPYC).", "the free atom in DD-PBE0, in our DFT code (1 atoms): 144 s on 8 vCPUs (AMD EPYC).", "the guest's own crystal, relaxed in r²SCAN, in our DFT code (2 atoms): 24 s on 8 vCPUs (AMD EPYC).", "the guest's own crystal, relaxed in r²SCAN+rVV10, in our DFT code (2 atoms): 17 s on 8 vCPUs (AMD EPYC).", "the guest's own crystal, relaxed in PBEsol, in our DFT code (2 atoms): 10 s on 8 vCPUs (AMD EPYC)."]}